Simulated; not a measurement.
{"property": "binding of a point defect to a dislocation", "host": "ZnTe", "host_structure": "zinc-blende", "dislocation": "30° Shockley partial", "burgers_vector": "1/6⟨112⟩, 2.50 Å long", "line": "⟨110⟩", "glide_plane": "{111}", "core": "Te core", "form": "a bonding that the learned potential proposed", "defect": "N in place of Te", "series": ["Substitutes for Te, and its vacancy, at the 30° Shockley partial (Te core) in ZnTe, by defect", "N in place of Te at the dislocations of ZnTe, by dislocation"], "definition": "The defect's energy in the perfect crystal less that at its best place found at the core, each over the same cell without it, so that a positive value means attraction. The defect is defined by the atoms added and removed, and may take any shape. The main value has the Fermi level at the middle of each method's own gap, and on each side the charge that HSE06 makes stable there, among those found. The cores' own bands keep their filling.", "cell": "A periodic cell of 576 atoms, 17.3 Å long along the line, has two straight dislocations of opposite sign, joined by a ribbon of intrinsic stacking fault. Each lies 21 Å from the nearest other, and the cell was strained to cancel its mean stress, except along the line. The two cores are chemically unlike, and can carry opposite charges, which shifts each one's electrostatic potential. One dislocation takes the defect.", "method": "Plane-wave PAW DFT in our DFT code, at 0 K, with no vibrations or spin–orbit coupling. Every run has a cutoff of 330 eV (the middle of its fade, and below the program's default for many elements), with our DFT code's larger frozen core for Te, and Gaussian smearing of 0.01 eV. r²SCAN relaxed the structures, at its own lattice. The values in HSE06 and a dielectric-dependent r²SCAN hybrid (12.7% exact exchange, which is 1/ε∞ in r²SCAN) are single points on those. Each supercell's energy follows our DFT code's search for lower electronic states, magnetic ones included. The exceptions are these runs, which lacked the memory for it, and began from r²SCAN's moments, or had no spin where it had none: HSE06 at the core, at the charge +3. Of those, each open shell was also run with its total moment 2 μB higher, and where possible lower, and takes the lowest energy. The reference is a perfect supercell of 576 atoms with the same length along the line. Forces are under 0.02 eV/Å, at the k-point (¼, ¼, ¼). Charged cells have Kumagai and Oba's correction, with r²SCAN's static permittivity (a mean of 10.5), and the two cells are aligned by the potential at the atoms farthest from the cores. A charge counts only where our own test finds its carriers bound to the defect, and not spread through the cell or along a core. A carrier that only a hybrid's own relaxation would trap is missed.", "search": "At the core the learned potential PET-MAD made 68 relaxations, from unlike sites and from random leaps. At each charge of the main search another learned potential relaxed 45 starts. DFT relaxed 29 structures: the lowest of those and some sites picked for their strain or bonding, and at other charges its own lowest and some with a bond opened. The perfect crystal was searched likewise, with 3 in DFT.", "known_errors": "This kind of calculation missed its small check against measurements. In Si, r²SCAN binds neutral O 44% and neutral B 90% more strongly than measured, and neutral Au 53% more weakly, though measurements average over sites. A weaker check of sites, mostly against images of nitride alloys, passed with 9 of 10: in eight cases in GaN, AlN and diamond (four from one experiment) r²SCAN puts the solute on the observed side of the core, as its size alone would, and in GaN it picks the dislocation that gathers more Al, but not the one that gathers more Mg. Binding energies in other hosts, and the charge levels, are unchecked. In 15 repeats, a cell with 1.8 times the atoms changed r²SCAN's binding by 0.025 eV (3%) on average, and by up to 0.08 eV (20%) for a charged dopant in GaAs. In 5, a longer line changed it by 0.016 eV (1%) on average. In 29 random cases, two searches from different seeds, one twice as wide and neither with exchanges of atoms, gave main values within 0.05 eV in 25. For a vacancy and an interstitial in SiC they differed by 0.6 and 0.7 eV (19 and 66%). In 6 cases the energy at some charge differed by over 0.1 eV, so the other charges and the levels are less sure. On 67 bindings in 14 semiconductors, r²SCAN in VASP differed by 0.024 eV (2%) on average, and at most by 0.18 eV (43%), for Cu in InP. That leaves out five in which VASP ended in another spin state, and those in which it gave no value. In 58 tests of r²SCAN, PBEsol and RPBE on small cells, these settings gave forces within 0.5% of those at 600 eV with the default cores.", "doubts": ["A charged defect's binding here includes the electrostatic potential of a charged line, which depends on the distance to the other core, and in a real crystal on its screening.", "Some of these results are doubtful; see the notes after them."], "charge": {"at_the_core": 1, "in_the_perfect_crystal": -1}, "binding_energy_eV": {"r²SCAN": -0.14, "HSE06": 0.01, "dielectric-dependent r²SCAN hybrid": -0.12}, "agreement": "At least one is within 0.03 eV of zero, so the sign is unsure. They span 0.15 eV, or 167% of their mean size.", "by_charge": {"+3": {"r²SCAN at the core": "4 Zn at 1.91–1.98 Å, 0.0 μB, but not stable while the clean core is neutral, so the core itself may hold these carriers", "r²SCAN in the perfect crystal": "not calculated"}, "+2": {"r²SCAN at the core": "4 Zn at 1.91–1.98 Å, 1.0 μB, but not stable while the clean core is neutral, so the core itself may hold these carriers", "r²SCAN in the perfect crystal": "not calculated"}, "+1": {"r²SCAN at the core": "4 Zn at 1.90–1.98 Å, 0.0 μB", "r²SCAN in the perfect crystal": "leaves holes in a band"}, "0": {"r²SCAN at the core": "4 Zn at 1.93–1.97 Å, 1.0 μB", "r²SCAN in the perfect crystal": "leaves holes in a band"}, "−1": {"r²SCAN at the core": "4 Zn at 1.94–1.98 Å, 0.0 μB", "r²SCAN in the perfect crystal": "4 Zn at 1.98 Å, 0.0 μB", "binding_eV": {"r²SCAN": -0.01, "HSE06": -0.05}}}, "charge_levels": {"about": "Transitions between the charges that count, in eV above the perfect crystal's valence edge, so with no shallow, hydrogen-like ones. HSE06 has only the charges that r²SCAN makes stable, or nearly so, in or near its gap, at the core or in the crystal. The core's are given only within the window in which the clean core stays neutral, as judged by the clean array's bands and by opening or forming a bond to trap two carriers, with like trials of one. Here it's narrowed by a deeper trap, which separate runs found by relaxing a guest's charged form without the guest.", "r²SCAN": {"crystal's_gap": 1.8, "in_the_perfect_crystal": "none found", "window": [0.48, 1.64], "at_the_core": {"+1/0": 0.82, "0/−1": 0.84}, "binding_eV_with_the_Fermi_level_at_the_window's_ends": [0.7, -0.01]}, "HSE06": {"crystal's_gap": 2.24, "in_the_perfect_crystal": "none found", "window": [0.8, 2.08], "at_the_core": {"+1/−1": 1.16}, "binding_eV_with_the_Fermi_level_at_the_window's_ends": [0.66, -0.05]}}, "by_place": {"about": "r²SCAN's binding at each unlike place that it relaxed, with the charge −1 there and in the perfect crystal.", "columns": ["x from the core's middle (Å)", "y", "the clean site's volume (% over the crystal's)", "nearest atoms", "binding (eV)"], "rows": [[-9.6, -11.0, 0.0, "4 Zn at 1.98 Å", 0.0, "between the dislocations"], [5.3, -0.5, -1.2, "4 Zn at 1.94–1.98 Å", -0.01], [2.9, -4.0, -2.1, "4 Zn at 1.95–1.98 Å", -0.03], [-4.6, -4.0, -2.1, "4 Zn at 1.96–1.99 Å", -0.08], [-2.0, -0.6, -0.2, "4 Zn at 1.94–2.01 Å", -0.11], [1.5, -0.6, -0.3, "4 Zn at 1.93–2.01 Å", -0.11], [-0.8, -4.0, -2.6, "4 Zn at 1.95–1.99 Å", -0.13], [1.6, -0.7, 9.6, "3 Zn at 1.86–1.88 Å", -0.63]]}, "structures_in_r²SCAN": {"about": "Of the main states. Atoms are given in Å from the guest, with z along the line, and at the core y normal to {111}. The crystal's nearest neighbours are 2.65 Å apart. A Löwdin charge depends on its basis, and suits only a comparison of the two places.", "clean_core": {"period_ang": 8.65, "in_8.65_ang_of_line": {"rings_of_3_4_5_or_7_atoms": {"4": 1}, "atoms_without_their_four_usual_neighbours": {"Te bonded to 3 Zn": 2}}, "shortest_and_longest_bonds_ang": {"Zn–Te": [2.56, 2.75]}, "least_and_greatest_bond_angle_deg": [84, 134]}, "at_the_core": {"ang_from_the_core's_middle": 1.8, "side": "the extra half-plane's (compressed)", "clean_site's_Voronoi_volume_percent_over_the_crystal's": -0.3, "clean_site's_neighbours": {"Zn": 4}, "electron's_potential_energy_at_the_clean_site_over_the_far_atoms'_eV": 0.58, "nearest_atoms": "4 Zn at 1.90–1.98 Å", "ang_off_its_site": 0.36, "host_atoms_that_moved_over_0.3_bonds": 3, "Lowdin_charge_e": -1.62, "moment_added_to_the_cell_muB": 0.0, "charge_correction_eV": 0.08, "atoms": ["N 0.00 0.00 0.00", "Zn -0.76 0.30 -1.72", "Zn -1.02 0.84 1.44", "Zn 0.05 -1.97 0.14", "Zn 1.80 0.80 -0.18", "Te -3.67 0.04 -1.17", "Te 3.42 0.18 1.91", "Te -0.28 0.17 3.97", "Te -3.65 0.01 1.66", "Te 1.15 -3.30 -1.99", "Te 1.87 3.55 -0.62", "Te 3.43 0.18 -2.29", "Te 1.15 -3.30 2.21", "Te -1.77 3.52 1.30", "Te -2.34 -3.44 0.30", "Te -0.30 0.15 -4.21", "Zn 2.20 1.07 4.06"]}, "in_the_perfect_crystal": {"nearest_atoms": "4 Zn at 1.98 Å", "ang_off_its_site": 0.0, "host_atoms_that_moved_over_0.3_bonds": 0, "Lowdin_charge_e": -1.59, "moment_added_to_the_cell_muB": 0.0, "charge_correction_eV": 0.06, "atoms": ["N 0.00 0.00 0.00", "Zn 1.87 0.66 0.00", "Zn 0.00 -1.98 0.00", "Zn -0.93 0.66 1.62", "Zn -0.93 0.66 -1.62", "Te 1.19 -3.41 2.07", "Te 3.61 0.01 2.07", "Te 1.19 -3.41 -2.07", "Te 3.61 0.02 -2.07", "Te -3.59 0.01 2.10", "Te -1.21 3.39 2.10", "Te 2.42 3.39 0.00", "Te -3.59 0.01 -2.10", "Te -2.39 -3.41 0.00", "Te -1.21 3.38 -2.10", "Te -0.03 0.02 4.18", "Te -0.02 0.02 -4.18"]}}, "notes_on_the_results": {"doubts": ["r²SCAN's value is between the two unlike charges that HSE06 makes stable. Between its own stable charges it's -0.01 eV."]}, "run_times": ["r²SCAN relaxation of the host alone in the dipole's cell, with a search for lower electronic states, in our DFT code (576 atoms): 57 s on one H100.", "a search of a defect's sites and shapes, with the learned potential PET-MAD, 2 runs (576 atoms): 290 to 338 s each on 16 vCPUs (AMD EPYC).", "r²SCAN relaxation of the defect in the dipole's cell, with a search for lower electronic states, in our DFT code, 29 runs (576 atoms): 59 to 303 s each on one H100.", "relaxations with a learned potential, and not DFT, 8 runs (576 atoms): 5 to 20 s each on one shared H100.", "r²SCAN relaxation of the host after the guest has left, in the dipole's cell, with a search for lower electronic states, in our DFT code, 9 runs (576 atoms): 65 to 91 s each on one H100.", "HSE06 single point of the defect in the dipole's cell, with a search for lower electronic states, in our DFT code, which lacked memory, which ended unfinished: 4,137 s on 32 vCPUs (AMD EPYC).", "HSE06 single point of the defect in the dipole's cell, with no search for lower electronic states, in our DFT code (576 atoms): 185 s on one H100.", "HSE06 single point of the defect in the dipole's cell, at another total spin and with no search for lower electronic states, in our DFT code (576 atoms): 66 s on one H100.", "HSE06 single point of the host alone in the dipole's cell, with a search for lower electronic states, in our DFT code (576 atoms): 124 s on one H100.", "HSE06 single point of the defect in the dipole's cell, with a search for lower electronic states, in our DFT code, 4 runs (576 atoms): 142 to 148 s each on one H100.", "r²SCAN relaxation of carriers that the clean core traps, in the dipole's cell, with a search for lower electronic states, in our DFT code, 7 runs (576 atoms): 152 to 400 s each on one H100.", "HSE06 single point of carriers that the clean core traps, in the dipole's cell, with a search for lower electronic states, in our DFT code, 2 runs (576 atoms): 153 to 161 s each on one H100.", "dielectric-dependent r²SCAN hybrid single point of the defect in the dipole's cell, with a search for lower electronic states, in our DFT code (576 atoms): 192 s on one H100.", "dielectric-dependent r²SCAN hybrid single point of the host alone in the dipole's cell, with a search for lower electronic states, in our DFT code (576 atoms): 190 s on one H100.", "r²SCAN relaxation of the host alone in the perfect supercell, with a search for lower electronic states, in our DFT code (576 atoms): 49 s on one H100.", "r²SCAN relaxation of the defect in the perfect supercell, with a search for lower electronic states, in our DFT code, 3 runs (576 atoms): 55 to 78 s each on one H100.", "HSE06 single point of the defect in the perfect supercell, with a search for lower electronic states, in our DFT code (576 atoms): 143 s on one H100.", "HSE06 single point of the host alone in the perfect supercell, with a search for lower electronic states, in our DFT code (576 atoms): 127 s on one H100.", "dielectric-dependent r²SCAN hybrid single point of the defect in the perfect supercell, with a search for lower electronic states, in our DFT code (576 atoms): 193 s on one H100.", "dielectric-dependent r²SCAN hybrid single point of the host alone in the perfect supercell, with a search for lower electronic states, in our DFT code (576 atoms): 191 s on one H100."]}